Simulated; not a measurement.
{"formula": "SrHfO3", "space_group": "Pnma", "property": "the band gap in LAK, TASK, mTASK or HLE17, semilocal stand-ins for a hybrid", "method": {"name": "a meta-GGA made for gaps, starting from the crystal as relaxed in r²SCAN", "program": "VASP 6.6.1", "settings": {"functional": "mTASK"}, "run_in": "mTASK", "in_general": "Each meta-GGA is self-consistent on the ground state's structure and magnetic order, without spin–orbit coupling. Against measured gaps, our mean signed errors for s–p semiconductors and for insulators over 4.5 eV were: TASK +0.1 and −0.5 eV, mTASK +0.4 and +0.5, LAK −0.2 and −2.4, HLE17 −0.3 and −1.7, and r²SCAN −0.6 and −2.5. All were low for oxides with empty d shells, and TASK averaged −0.7 in oxides and fluorides. VASP gives the levels, and our own scripts find the band edges. Any check in GPAW calls Libxc through a wrapper of our own for LAK and HLE17, and makes some of its PAW files afresh."}, "structure": {"cell": {"a": 5.798, "b": 8.164, "c": 5.768}, "sites": [["Sr", "4c", 0.0264, 0.25, 0.4943], ["Hf", "4a", 0, 0, 0], ["O", "4c", 0.4849, 0.25, 0.5694], ["O", "8d", 0.2176, 0.5365, 0.7175]], "relaxed_in": "r²SCAN", "starting_structure": "a calculated one from the Materials Project"}, "values": {"band_gap_in_mTASK_in_eV": 5.8, "excess_of_the_least_direct_gap_over_the_band_gap_in_mTASK_in_eV": 0}, "notes_on_the_results": {"notes": ["Band gap in mTASK, by VASP, on the structure that r²SCAN gave: 5.80 eV, direct, at Γ.", "Band gap in r²SCAN itself, by our DFT code in the ground state: 4.78 eV, direct, at Γ."]}, "run_times": {"this_calculation": ["VASP, mTASK ground state and band-edge search (20 atoms, 36 k-points): 8.7 min on 16 vCPUs (AMD EPYC)."]}}